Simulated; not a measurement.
{"formula": "WMo2Ga8", "space_group": "C2/m", "property": "Bader charges", "method": {"name": "r²SCAN, with Bader's analysis of the density", "program": "our DFT code", "known_error": "In our tests on over 100 crystals, our DFT code's and VASP's mean charges of an element differed by 0.01 e in the median, and by about 0.3 e at most, in perchlorates, where our DFT code's match a calculation with all the electrons."}, "notes": ["A Bader charge is not an oxidation state: in a salt it's usually smaller, and in an alloy it also counts how the atoms share the space.", "Our own script averages the atoms' charges, and gives any maximum of the density on a bond between two like atoms of a non-metal or metalloid to those atoms.", "Electrons between the atoms, as in an electride, count as an atom's unless the density has a maximum there.", "The values leave out spin–orbit coupling."], "structure": {"cell": {"a": 9.212, "b": 3.624, "c": 10.041, "beta": 99.3}, "sites": [["W", "2a", 0, 0, 0], ["Mo", "4i", 0.0952, 0, 0.6598], ["Ga", "4i", 0.1852, 0, 0.2791], ["Ga", "4i", 0.2726, 0, 0.9114], ["Ga", "4i", 0.3681, 0, 0.5416], ["Ga", "4i", 0.462, 0, 0.1792]], "relaxed_in": "r²SCAN", "starting_structure": "a calculated one from the Open Quantum Materials Database"}, "values": {"mean_charges_e": {"W": -0.01, "Mo": 0.09, "Ga": -0.02}, "mean_basin_volumes_Å3": {"W": 17.9, "Mo": 16.9, "Ga": 14.2}}, "ground_state": {"method": "r²SCAN", "program": "our DFT code", "energy_above_hull_meV_per_atom": 84, "magnetic_order": "none"}, "run_times": {"this_property": ["Our DFT code, r²SCAN single point with Bader charges (11 atoms, 540 k-points): 26 s on 16 vCPUs (Intel Xeon)."]}}